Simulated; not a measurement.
{"property": "binding of a point defect to a dislocation", "host": "Si", "host_structure": "diamond-cubic", "dislocation": "90° Shockley partial", "burgers_vector": "1/6⟨112⟩, 2.22 Å long", "line": "⟨110⟩", "glide_plane": "{111}", "form": "glide set, with the double-period reconstruction", "defect": "interstitial Be", "series": ["Interstitials at the 90° Shockley partial (double period) in Si, by defect", "Interstitial Be at the dislocations of Si, by dislocation", "Interstitial Be at the 90° Shockley partial (double period) in diamond-cubic elements, by host"], "definition": "The defect's energy in the perfect crystal less that at its best place found at the core, each over the same cell without it, so that a positive value means attraction. The defect is defined by the atoms added and removed, and may take any shape. The main value has the Fermi level at the middle of each method's own gap, and on each side the charge that HSE06 makes stable there, among those found. The cores' own bands keep their filling.", "cell": "A periodic cell of 576 atoms, 15.4 Å long along the line, has two straight dislocations of opposite sign, joined by a ribbon of intrinsic stacking fault. Each lies 19 Å from the nearest other, and the cell was strained to cancel its mean stress, except along the line. One dislocation takes the defect.", "method": "Plane-wave PAW DFT in our DFT code, at 0 K, with no vibrations or spin–orbit coupling. Every run has a cutoff of 330 eV (the middle of its fade, and below the program's default for many elements) and Gaussian smearing of 0.01 eV. r²SCAN relaxed the structures, at its own lattice. The values in HSE06 and a dielectric-dependent r²SCAN hybrid (8.5% exact exchange, which is 1/ε∞ in r²SCAN) are single points on those. Each supercell's energy follows our DFT code's search for lower electronic states, magnetic ones included. The reference is a perfect supercell of 576 atoms with the same length along the line. Forces are under 0.02 eV/Å, at the k-point (¼, ¼, ¼). Charged cells have Kumagai and Oba's correction, with r²SCAN's static permittivity (a mean of 11.7), and the two cells are aligned by the potential at the atoms farthest from the cores. A charge counts only where our own test finds its carriers bound to the defect, and not spread through the cell or along a core. A carrier that only a hybrid's own relaxation would trap is missed.", "search": "At the core the learned potential PET-MAD made 96 relaxations, from unlike hollows and other places and from random leaps. At each charge of the main search another learned potential relaxed 76 starts. In 144 more in all, the interstitial had changed places with a near atom. DFT relaxed 19 structures: the lowest of those, and at other charges its own lowest. The perfect crystal was searched likewise, with 10 in DFT.", "known_errors": "This kind of calculation missed its small check against measurements. In Si, r²SCAN binds neutral O 44% and neutral B 90% more strongly than measured, and neutral Au 53% more weakly, though measurements average over sites. A weaker check of sites, mostly against images of nitride alloys, passed with 9 of 10: in eight cases in GaN, AlN and diamond (four from one experiment) r²SCAN puts the solute on the observed side of the core, as its size alone would, and in GaN it picks the dislocation that gathers more Al, but not the one that gathers more Mg. Binding energies in other hosts, and the charge levels, are unchecked. In 15 repeats, a cell with 1.8 times the atoms changed r²SCAN's binding by 0.025 eV (3%) on average, and by up to 0.08 eV (20%) for a charged dopant in GaAs. In 5, a longer line changed it by 0.016 eV (1%) on average. In 29 random cases, two searches from different seeds, one twice as wide and neither with exchanges of atoms, gave main values within 0.05 eV in 25. For a vacancy and an interstitial in SiC they differed by 0.6 and 0.7 eV (19 and 66%). In 6 cases the energy at some charge differed by over 0.1 eV, so the other charges and the levels are less sure. On 67 bindings in 14 semiconductors, r²SCAN in VASP differed by 0.024 eV (2%) on average, and at most by 0.18 eV (43%), for Cu in InP. That leaves out five in which VASP ended in another spin state, and those in which it gave no value. In 58 tests of r²SCAN, PBEsol and RPBE on small cells, these settings gave forces within 0.5% of those at 600 eV with the default cores.", "charge": {"at_the_core": 0, "in_the_perfect_crystal": 1}, "binding_energy_eV": {"r²SCAN": 0.62, "HSE06": 0.67, "dielectric-dependent r²SCAN hybrid": 0.63}, "agreement": "All find attraction. They span 0.05 eV, or 8% of their mean size.", "by_charge": {"+2": {"r²SCAN at the core": "7 Si at 2.18–2.49 Å, 0.0 μB", "r²SCAN in the perfect crystal": "10 Si at 2.40–2.76 Å, 0.0 μB", "binding_eV": {"r²SCAN": 0.54, "HSE06": 0.56}}, "+1": {"r²SCAN at the core": "6 Si at 2.19–2.37 Å, 1.0 μB", "r²SCAN in the perfect crystal": "6 Si at 2.29–2.30 Å, 1.0 μB", "binding_eV": {"r²SCAN": 0.5, "HSE06": 0.49}}, "0": {"r²SCAN at the core": "4 Si at 2.14–2.67 Å, 0.0 μB", "r²SCAN in the perfect crystal": "10 Si at 2.39–2.74 Å, 0.0 μB", "binding_eV": {"r²SCAN": 0.78, "HSE06": 0.98}}, "−2": {"r²SCAN at the core": "not calculated", "r²SCAN in the perfect crystal": "leaves electrons in a band"}}, "charge_levels": {"about": "Transitions between the charges that count, in eV above the perfect crystal's valence edge, so with no shallow, hydrogen-like ones. HSE06 has only the charges that r²SCAN makes stable in or near its gap, at the core or in the crystal. The core's are given only within the window in which the clean core stays neutral, as judged by the clean array's bands and by opening a bond to trap two carriers.", "r²SCAN": {"crystal's_gap": 0.77, "in_the_perfect_crystal": {"+2/+1": 0.14, "+1/0": 0.55}, "window": [0.07, 0.59], "at_the_core": {"+2/+1": 0.19, "+1/0": 0.26}, "binding_eV_with_the_Fermi_level_at_the_window's_ends": [0.54, 0.78]}, "HSE06": {"crystal's_gap": 1.15, "in_the_perfect_crystal": {"+2/+1": 0.42, "+1/0": 0.89}, "window": [0.09, 0.97], "at_the_core": {"+2/0": 0.44}, "binding_eV_with_the_Fermi_level_at_the_window's_ends": [0.56, 0.98]}}, "by_place": {"about": "r²SCAN's binding at each unlike place that it relaxed, with the charge +2 there and in the perfect crystal.", "columns": ["x from the core's middle (Å)", "y", "the clean site's volume (% over the crystal's)", "nearest atoms", "binding (eV)"], "rows": [[1.0, -1.6, -1.3, "7 Si at 2.18–2.49 Å", 0.54], [2.9, 1.6, 0.9, "7 Si at 2.15–2.58 Å", 0.45], [0.8, -1.1, -0.1, "6 Si at 2.27–2.56 Å", 0.38], [-0.9, -0.8, 0.3, "5 Si at 2.29–2.38 Å", 0.34], [3.2, 1.6, 3.2, "6 Si at 2.21–2.39 Å", 0.33]]}, "structures_in_r²SCAN": {"about": "Of the main states. Atoms are given in Å from the guest, with z along the line, and at the core y normal to {111}. The crystal's nearest neighbours are 2.36 Å apart. An interstitial's clean site is the six nearest atoms of the clean cell. A Löwdin charge depends on its basis, and suits only a comparison of the two places.", "clean_core": {"period_ang": 7.7, "in_7.70_ang_of_line": {"rings_of_3_4_5_or_7_atoms": {"5": 4, "7": 8}, "atoms_without_their_four_usual_neighbours": {}}, "shortest_and_longest_bonds_ang": {"Si–Si": [2.31, 2.46]}, "least_and_greatest_bond_angle_deg": [94, 134]}, "at_the_core": {"ang_from_the_core's_middle": 1.1, "side": "level with its middle", "clean_site's_Voronoi_volume_percent_over_the_crystal's": 0.8, "electron's_potential_energy_at_the_clean_site_over_the_far_atoms'_eV": -0.02, "nearest_atoms": "4 Si at 2.14–2.67 Å", "host_atoms_that_moved_over_0.3_bonds": 1, "Lowdin_charge_e": 1.34, "moment_added_to_the_cell_muB": 0.0, "atoms": ["Be 0.00 0.00 0.00", "Si -1.96 0.03 0.85", "Si 1.87 -0.09 -1.04", "Si 1.67 0.92 1.27", "Si 1.03 -2.30 -0.89", "Si 0.33 0.92 -2.59", "Si -3.01 0.95 -1.03", "Si -2.24 -2.28 0.94", "Si -1.17 -3.06 -0.97", "Si -1.89 0.16 -2.91", "Si 1.11 3.24 1.00", "Si 1.62 -0.05 3.48", "Si 2.09 -3.10 1.02", "Si 1.08 -2.29 2.98", "Si 3.92 0.17 0.81", "Si -0.20 3.99 -0.90", "Si -2.88 0.95 2.79", "Si -2.15 -2.19 -2.90"]}, "in_the_perfect_crystal": {"nearest_atoms": "6 Si at 2.29–2.30 Å", "host_atoms_that_moved_over_0.3_bonds": 0, "Lowdin_charge_e": 1.52, "moment_added_to_the_cell_muB": 1.0, "guest's_Hirshfeld_moment_muB": 0.21, "charge_correction_eV": 0.07, "atoms": ["Be 0.00 0.00 0.00", "Si -1.17 1.97 0.00", "Si -0.04 -1.21 -1.95", "Si -0.04 -1.21 1.95", "Si 1.18 -1.97 0.00", "Si 0.05 1.21 -1.95", "Si 0.05 1.21 1.95", "Si -3.35 -1.18 0.00", "Si 3.36 1.19 0.00", "Si -3.38 1.17 0.00", "Si -2.26 -1.98 -1.93", "Si -2.27 -1.98 1.93", "Si 2.27 1.99 1.93", "Si 2.27 1.99 -1.93", "Si 3.39 -1.17 0.00"]}}, "run_times": ["r²SCAN relaxation of the host alone in the dipole's cell, with a search for lower electronic states, in our DFT code (576 atoms): 339 s on 32 vCPUs (AMD EPYC).", "a search of a defect's sites and shapes, with the learned potential PET-MAD, 2 runs (576 atoms): 222 to 308 s each on 16 vCPUs (Intel Xeon).", "r²SCAN relaxation of the defect in the dipole's cell, with a search for lower electronic states, in our DFT code, 19 runs (577 atoms): 26 to 76 s each on one H100.", "relaxations with a learned potential, and not DFT, 14 runs (577 atoms): 4 to 19 s each on one shared H100.", "r²SCAN relaxation of the host after the guest has left, in the dipole's cell, with a search for lower electronic states, in our DFT code (576 atoms): 32 s on one H100.", "HSE06 single point of the defect in the dipole's cell, with a search for lower electronic states, in our DFT code, 3 runs (577 atoms): 46 to 49 s each on one H100.", "HSE06 single point of the host alone in the dipole's cell, with a search for lower electronic states, in our DFT code (576 atoms): 44 s on one H200.", "r²SCAN relaxation of carriers that the clean core traps, in the dipole's cell, with a search for lower electronic states, in our DFT code, 2 runs (576 atoms): 328 to 339 s each on 32 vCPUs (AMD EPYC).", "dielectric-dependent r²SCAN hybrid single point of the defect in the dipole's cell, with a search for lower electronic states, in our DFT code (577 atoms): 60 s on one H100.", "dielectric-dependent r²SCAN hybrid single point of the host alone in the dipole's cell, with a search for lower electronic states, in our DFT code (576 atoms): 54 s on one H200.", "r²SCAN relaxation of the host alone in the perfect supercell, with a search for lower electronic states, in our DFT code (576 atoms): 321 s on 32 vCPUs (AMD EPYC).", "r²SCAN relaxation of the defect in the perfect supercell, with a search for lower electronic states, in our DFT code, 10 runs (577 atoms): 25 to 111 s each on one H100.", "HSE06 single point of the defect in the perfect supercell, with a search for lower electronic states, in our DFT code, 3 runs (577 atoms): 46 to 51 s each on one H100.", "HSE06 single point of the host alone in the perfect supercell, with a search for lower electronic states, in our DFT code (576 atoms): 47 s on one H100.", "dielectric-dependent r²SCAN hybrid single point of the defect in the perfect supercell, with a search for lower electronic states, in our DFT code (577 atoms): 67 s on one H100.", "dielectric-dependent r²SCAN hybrid single point of the host alone in the perfect supercell, with a search for lower electronic states, in our DFT code (576 atoms): 56 s on one H200."]}